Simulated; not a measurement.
{"formula": "LaMgON", "space_group": "Pca2_1", "property": "infrared spectrum", "method": {"name": "r²SCAN, from the harmonic vibrations at Γ and the Born charges", "program": "dft", "known_error": "In our tests of r²SCAN on 200 measured infrared and Raman lines of 41 crystals, half of the frequencies were within 1.6% and nine in ten within 7%, soft ones worst, but no intensity was compared with a measurement."}, "notes": ["By symmetry, the optical modes are 12A2, seen in Raman spectra alone; and 11A1 + 11B1 + 11B2, seen in both Raman and infrared spectra.", "Only a few kinds of bond are examined in naming a mode's motion, so it may also stretch others.", "The lines are at their harmonic, transverse frequencies. Stability away from Γ wasn't calculated. Intensities are areas, averaged over directions and for a mole of the formula as it's written. A relative one has the largest as 100, and is null where symmetry forbids the line. Brackets give the direction of the field that is absorbed. Only the main shares of the kinetic energy are given.", "The remaining notes are on the crystal's structure and ground state.", "The gap in r²SCAN is typically 20 to 30% too narrow, by our tests."], "caution": "Some of these results are doubtful; see the notes after them.", "values": {"infrared_active_lines": 33, "strongest_line_cm-1": 225, "its_intensity_km_per_mol": 459, "total_intensity_km_per_mol": 4151, "highest_polar_longitudinal_frequency_cm-1": 658, "lines": [{"frequency_cm-1": 98, "symmetry": "B1 (∥ a)", "relative_intensity": 3, "raman_active": true, "kinetic_energy": "La 76%"}, {"frequency_cm-1": 107, "symmetry": "A2", "relative_intensity": null, "raman_active": true, "kinetic_energy": "La 95%"}, {"frequency_cm-1": 110, "symmetry": "B2 (∥ b)", "relative_intensity": 0, "raman_active": true, "kinetic_energy": "La 97%"}, {"frequency_cm-1": 112, "symmetry": "A1 (∥ c)", "relative_intensity": 4, "raman_active": true, "kinetic_energy": "La 78%"}, {"frequency_cm-1": 118, "symmetry": "A2", "relative_intensity": null, "raman_active": true, "kinetic_energy": "La 95%"}, {"frequency_cm-1": 120, "symmetry": "A2", "relative_intensity": null, "raman_active": true, "kinetic_energy": "La 86%"}, {"frequency_cm-1": 141, "symmetry": "A1 (∥ c)", "relative_intensity": 48, "raman_active": true, "kinetic_energy": "La 41%, Mg 29%, O 21%"}, {"frequency_cm-1": 143, "symmetry": "B1 (∥ a)", "relative_intensity": 3, "raman_active": true, "kinetic_energy": "La 89%"}, {"frequency_cm-1": 158, "symmetry": "B2 (∥ b)", "relative_intensity": 0, "raman_active": true, "kinetic_energy": "La 94%"}, {"frequency_cm-1": 160, "symmetry": "A1 (∥ c)", "relative_intensity": 18, "raman_active": true, "kinetic_energy": "La 78%"}, {"frequency_cm-1": 165, "symmetry": "B1 (∥ a)", "relative_intensity": 15, "raman_active": true, "kinetic_energy": "La 39%, Mg 34%, O 25%"}, {"frequency_cm-1": 202, "symmetry": "B2 (∥ b)", "relative_intensity": 0, "raman_active": true, "kinetic_energy": "N 77%"}, {"frequency_cm-1": 206, "symmetry": "A2", "relative_intensity": null, "raman_active": true, "kinetic_energy": "N 64%, Mg 20%"}, {"frequency_cm-1": 216, "symmetry": "A1 (∥ c)", "relative_intensity": 32, "raman_active": true, "kinetic_energy": "N 33%, Mg 25%, La 23%"}, {"frequency_cm-1": 225, "symmetry": "B1 (∥ a)", "relative_intensity": 100, "raman_active": true, "kinetic_energy": "N 72%"}, {"frequency_cm-1": 235, "symmetry": "A1 (∥ c)", "relative_intensity": 85, "raman_active": true, "kinetic_energy": "N 71%, Mg 17%"}, {"frequency_cm-1": 241, "symmetry": "B2 (∥ b)", "relative_intensity": 27, "raman_active": true, "kinetic_energy": "Mg 40%, O 29%, La 28%"}, {"frequency_cm-1": 270, "symmetry": "A2", "relative_intensity": null, "raman_active": true, "kinetic_energy": "Mg 46%, O 31%, N 15%"}, {"frequency_cm-1": 278, "symmetry": "A2", "relative_intensity": null, "raman_active": true, "kinetic_energy": "Mg 42%, N 28%, O 25%"}, {"frequency_cm-1": 280, "symmetry": "B1 (∥ a)", "relative_intensity": 9, "raman_active": true, "kinetic_energy": "N 49%, Mg 34%"}, {"frequency_cm-1": 291, "symmetry": "A1 (∥ c)", "relative_intensity": 33, "raman_active": true, "kinetic_energy": "N 65%, Mg 17%, O 16%"}, {"frequency_cm-1": 300, "symmetry": "B1 (∥ a)", "relative_intensity": 78, "raman_active": true, "kinetic_energy": "N 60%, Mg 18%, O 17%"}, {"frequency_cm-1": 300, "symmetry": "B2 (∥ b)", "relative_intensity": 35, "raman_active": true, "kinetic_energy": "N 38%, O 34%, Mg 26%"}, {"frequency_cm-1": 320, "symmetry": "B2 (∥ b)", "relative_intensity": 12, "raman_active": true, "kinetic_energy": "N 54%, Mg 34%"}, {"frequency_cm-1": 325, "symmetry": "A2", "relative_intensity": null, "raman_active": true, "kinetic_energy": "Mg 44%, N 35%, O 19%"}, {"frequency_cm-1": 327, "symmetry": "A1 (∥ c)", "relative_intensity": 13, "raman_active": true, "kinetic_energy": "Mg 74%, O 17%"}, {"frequency_cm-1": 364, "symmetry": "A2", "relative_intensity": null, "raman_active": true, "kinetic_energy": "N 58%, Mg 31%"}, {"frequency_cm-1": 374, "symmetry": "B1 (∥ a)", "relative_intensity": 42, "raman_active": true, "kinetic_energy": "O 49%, Mg 41%"}, {"frequency_cm-1": 376, "symmetry": "A1 (∥ c)", "relative_intensity": 22, "raman_active": true, "kinetic_energy": "O 38%, N 34%, Mg 26%"}, {"frequency_cm-1": 391, "symmetry": "B2 (∥ b)", "relative_intensity": 27, "raman_active": true, "kinetic_energy": "Mg 60%, O 34%", "motion": "stretches Mg–O"}, {"frequency_cm-1": 403, "symmetry": "A2", "relative_intensity": null, "raman_active": true, "kinetic_energy": "Mg 55%, O 36%"}, {"frequency_cm-1": 422, "symmetry": "B2 (∥ b)", "relative_intensity": 89, "raman_active": true, "kinetic_energy": "Mg 48%, N 32%, O 18%"}, {"frequency_cm-1": 432, "symmetry": "B1 (∥ a)", "relative_intensity": 1, "raman_active": true, "kinetic_energy": "Mg 90%"}, {"frequency_cm-1": 451, "symmetry": "A2", "relative_intensity": null, "raman_active": true, "kinetic_energy": "N 78%"}, {"frequency_cm-1": 469, "symmetry": "B1 (∥ a)", "relative_intensity": 9, "raman_active": true, "kinetic_energy": "N 79%, O 15%"}, {"frequency_cm-1": 470, "symmetry": "B2 (∥ b)", "relative_intensity": 81, "raman_active": true, "kinetic_energy": "N 46%, O 30%, Mg 24%"}, {"frequency_cm-1": 506, "symmetry": "A1 (∥ c)", "relative_intensity": 47, "raman_active": true, "kinetic_energy": "O 65%, Mg 34%", "motion": "stretches Mg–O"}, {"frequency_cm-1": 515, "symmetry": "A1 (∥ c)", "relative_intensity": 2, "raman_active": true, "kinetic_energy": "N 61%, Mg 24%"}, {"frequency_cm-1": 532, "symmetry": "B1 (∥ a)", "relative_intensity": 34, "raman_active": true, "kinetic_energy": "O 63%, Mg 37%", "motion": "stretches Mg–O"}, {"frequency_cm-1": 533, "symmetry": "B2 (∥ b)", "relative_intensity": 1, "raman_active": true, "kinetic_energy": "O 70%, Mg 17%", "motion": "stretches Mg–O"}, {"frequency_cm-1": 536, "symmetry": "A2", "relative_intensity": null, "raman_active": true, "kinetic_energy": "O 72%, Mg 24%", "motion": "stretches Mg–O"}, {"frequency_cm-1": 540, "symmetry": "B1 (∥ a)", "relative_intensity": 8, "raman_active": true, "kinetic_energy": "O 89%", "motion": "stretches Mg–O"}, {"frequency_cm-1": 542, "symmetry": "A1 (∥ c)", "relative_intensity": 6, "raman_active": true, "kinetic_energy": "O 72%, Mg 25%", "motion": "stretches Mg–O"}, {"frequency_cm-1": 546, "symmetry": "A2", "relative_intensity": null, "raman_active": true, "kinetic_energy": "O 77%, Mg 22%", "motion": "stretches Mg–O"}, {"frequency_cm-1": 586, "symmetry": "B2 (∥ b)", "relative_intensity": 20, "raman_active": true, "kinetic_energy": "O 56%, Mg 22%, N 21%", "motion": "stretches Mg–O"}]}, "structure": {"cell": {"a": 5.748, "b": 8.114, "c": 5.39}, "sites": [["La", "4a", 0.0286, 0.1527, 0], ["Mg", "4a", 0.0659, 0.6023, 0.0156], ["O", "4a", 0.1163, 0.5799, 0.3775], ["N", "4a", 0.0457, 0.1484, 0.473]], "relaxed_in": "r²SCAN", "starting_structure": "a calculated one from the Open Quantum Materials Database"}, "ground_state": {"method": "r²SCAN", "program": "dft", "energy_above_hull_meV_per_atom": 87, "magnetic_order": "none"}, "notes_on_the_results": {"notes": ["The second strongest line, at 422 cm⁻¹, is 89% as strong as the strongest, so a small error could make them change places.", "The Born charges, as means over directions and each element's atoms, are 3.66 for La, 1.96 for Mg, −2.33 for O and −3.28 for N. A line's dipole needn't follow from the mean Born charges, since their principal values run from −3.20 to −1.88 for O and from −3.76 to −2.42 for N."]}, "run_times": {"this_property": ["r²SCAN DFPT Γ-point phonons, permittivity and Born charges with their ground state (16 atoms, 72 k-points, further k-points of its own for the field's response): 1.7 min on 16 vCPUs (Intel Xeon)."]}}